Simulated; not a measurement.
{"fragment": "H", "formula": "H", "covered_by": "NH*, 6 in the cell, or 6.0 a nm²", "face": "Rh(111)", "about": "Part of a network of reactions for the thermal atomic layer deposition of Rh on itself. The slab was cut from the crystal at rev-vdW-DF2's lattice (a = 3.811 Å), and is 6.6 Å thick, with its lowest 50% of atoms held. In rev-vdW-DF2's tests of this slab with Cl, CO and an adatom, a finer k-mesh than the energies' moved an energy of adsorption by up to 0.01 eV (0.6%), a wider cell (where the site was the same) by 0.04 eV (2.1%), and more held layers by 0.06 eV (3.0%), where the percentages are of those energies' mean size. The clean slab has no moment in rev-vdW-DF2, but r²SCAN+rVV10 has a magnetic state that is 3 meV an atom lower, which isn't used.", "method": "Plane-wave PAW DFT in our DFT code. rev-vdW-DF2 made the structures and vibrations, from starts that learned potentials proposed, and r²SCAN+rVV10, optB88-vdW and RPBE are single points on those structures. optB88-vdW is close kin to rev-vdW-DF2, so their agreement shows little. RPBE has no dispersion, so it binds large fragments too weakly, to the slab and to each other. A star marks what is adsorbed. Energies are electronic, with no zero-point energy unless they say so. PET-MAD ran with D3 dispersion. The slab is Rh64, with its lowest 32 atoms held, in a cell of 1.01 nm² by 22.5 Å, with a dipole correction. Its k-mesh is 2×2 shifted for structures and 3×3 shifted for energies, which are extrapolated from a Gaussian smearing of 0.2 eV. Each energy had a search for lower electronic states. rev-vdW-DF2's also tested for a magnet, and the other methods have spin only where it found one. In a bond or a structure the slab's atoms are marked (s) and the layer's (l), and z is from the slab's highest atom under the layer alone. Atoms count as bonded within 1.22 times the sum of their covalent radii plus 0.1 Å, and hollows of different stacking aren't told apart. Wavenumbers are with the slab held still, so by the reduced mass the stretch of a bond to one of its atoms is too low, by up to about half where that atom is much the lighter. The layer is held still too, so the stretch of a heavy atom's bond to one of its light atoms can be several times too low. The layer's copies are spectators, and whatever the equation names is added to them. Every structure has that same count, which stay whole on the slab but are arranged anew, and its energy is taken against the layer alone, as its own search arranged it, which needn't be the lowest way. What is added can squeeze the spectators into the rest of a small cell, which can cost more than on a wide face at this coverage. Only a metal atom that is added, bare or in a complex, may bond to spectators, and not if one of its ligands is their like. Any other bond to one counts as another species, and so as another step. Whether such a layer would form, or last at a process's temperature, isn't tested here.", "the_layer_alone_in_rev-vdW-DF2": {"copies_by_their_bonds": {"N to 3 Rh": 6}}, "known_errors": ["Against 9 binding energies of H, O and small molecules on Ru, Rh and Ir, derived from measurements, the mean absolute error was 0.33 eV (29% of the mean size) in rev-vdW-DF2, 0.49 (43%) in r²SCAN+rVV10, 0.33 (29%) in optB88-vdW and 0.29 (25%) in RPBE. In rev-vdW-DF2, all of them were too strong. RPBE's error is mostly that of NH₃ and two alkanes, which it binds too weakly or not at all. In rev-vdW-DF2, 7 differences between them of over 0.2 eV (0.61 on average) were 25% off, and 100% had the right sign. So rev-vdW-DF2 missed our pass mark (0.2 eV and 25%, with differences under 50% off and 85% right in sign). Trends between faces are barely tested. No measured case had a halogen, a precursor or a large ligand, or was on Mo or a compound.", "That check is of clean faces. Among spectators only two values were checked, water's binding among O on Ru and CO's barrier to burning among O on Rh (with 0.44 of a layer, against the measured 0.5), and the mean absolute error was 0.18 eV (20% of the mean size) in rev-vdW-DF2, 0.33 (37%) in r²SCAN+rVV10, 0.18 (21%) in optB88-vdW and 0.27 (30%) in RPBE. These are too few for a pass.", "A lower arrangement may exist. A fragment that is no step's reactant has seldom had such a start.", "Of 161 random states and tops on covered faces, a search twice as long from another seed found one lower by over 0.1 eV for 29 (18%), by 1.12 eV at most, and only a higher one for 25. It found one for 1 of the 2 that had none.", "In 14 random cases with no spin in the narrower cells, VASP's r²SCAN+rVV10 gave the saddles' heights over their two ends within 0.008 eV of this program's on average (1.0% of their mean size), and 0.04 eV at worst."], "search": "The learned potential PET-MAD relaxed 56 starts, and then 32 changes to the lowest. Another learned potential relaxed the lowest again. DFT relaxed 4 of the proposed structures.", "reaction": "0.5 H2(g) → H*", "its_energy_eV": {"covered": {"rev-vdW-DF2": -0.41, "r²SCAN+rVV10": -0.54, "optB88-vdW": -0.34, "RPBE": -0.26, "range": "0.28 eV, 72% of their mean size (0.20 eV without RPBE)", "signs": "agree"}, "clean": {"rev-vdW-DF2": -0.52, "r²SCAN+rVV10": -0.64, "optB88-vdW": -0.46, "RPBE": -0.37}}, "rise_from_the_clean_face_eV": {"rev-vdW-DF2": 0.11, "r²SCAN+rVV10": 0.09, "optB88-vdW": 0.12, "RPBE": 0.11, "range": "0.03 eV, 28% of their mean size (0.03 eV without RPBE)", "signs": "agree"}, "in_rev-vdW-DF2": {"bonded": "H to 3 Rh", "bonded_on_the_clean_face": "H to 3 Rh", "bonds_to_the_slab_Å": {"H1–Rh(s)": [1.84, 1.86, 1.87]}, "bader_charge_e": -0.15, "work_function_eV": {"the_layer_alone": 3.56, "with_it": 3.53}, "wavenumbers_cm-1": "638 751 1161", "to_the_nearest_spectators_Å": ["H1–N(l) 2.82", "H1–N(l) 3.08", "H1–N(l) 3.10"], "structure_Å": "H1 0.00 0.00 0.89; Rh(s) 0.05 -1.60 -0.08; Rh(s) -1.34 0.74 -0.12; Rh(s) 1.36 0.77 -0.11; N(l) 1.40 -2.44 1.11; N(l) -2.63 1.59 1.13; N(l) 2.66 1.57 1.15"}, "run_times": ["a search for a fragment's layers with the learned potential PET-MAD (104 atoms): 1,187 s on 16 vCPUs (AMD EPYC).", "anneals by molecular dynamics, and relaxations with a learned potential, and not DFT (76 atoms): 93 s on one shared H100.", "relaxations with a learned potential, and not DFT, 2 runs (76 to 77 atoms): 1 s each on one shared H100.", "rev-vdW-DF2 relaxation of a slab in our DFT code, 8 runs (76 to 77 atoms): 35 to 45 s each on 16 vCPUs (AMD EPYC).", "rev-vdW-DF2 single point on a slab in our DFT code, with a search for lower electronic states, 3 runs (76 to 77 atoms): 19 to 312 s each on 16 vCPUs (AMD EPYC).", "a search for a fragment's poses with the learned potential PET-MAD (65 atoms): 43 s on 16 vCPUs (AMD EPYC).", "a search for a fragment's poses among spectators with the learned potential PET-MAD (77 atoms): 85 s on 16 vCPUs (AMD EPYC).", "r²SCAN+rVV10 single point on a slab in our DFT code, with a search for lower electronic states, 2 runs (76 to 77 atoms): 109 to 148 s each on 16 vCPUs (AMD EPYC).", "optB88-vdW single point on a slab in our DFT code, with a search for lower electronic states, 2 runs (76 to 77 atoms): 38 to 39 s each on 16 vCPUs (AMD EPYC).", "RPBE single point on a slab in our DFT code, with a search for lower electronic states, 2 runs (76 to 77 atoms): 29 to 41 s each on 16 vCPUs (AMD EPYC).", "rev-vdW-DF2 force constants of an adsorbate by finite differences in our DFT code (77 atoms): 68 s on 16 vCPUs (AMD EPYC)."]}